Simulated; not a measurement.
{"material": "Cu(111) on ZnTiO₃(10−14) (ilmenite structure)", "family": "metal films on oxides and halides", "design": {"metal": "Cu(111)", "substrate": "ZnTiO3(10-14)"}, "interface": "Cu(111) on ZnTiO₃(10−14) (ilmenite structure)", "metal_structure": "fcc", "model": "A clean film on a clean face, at 0 K. It is strained to a common cell with at least six of its atoms to a layer, and never to a smaller one or a multiple of that, even where the two lattices match, so it usually meets the face at many different sites. The work of adhesion is the work to part them, or twice the metal's surface energy if that is less. The contact angle follows from it by the Young–Dupré equation.", "method": "r²SCAN+rVV10 with PAW at 450 eV, in the DFT code. The learned potential PET-MAD searched for the face's reconstruction and the film's placing, and DFT relaxed the lowest that it found, with the ceramic's lower half held and the film's outer layers rigid. There is no dipole correction. Each material's crystal and surface energy, and an insulator's band edges, were calculated once beforehand, and aren't among this design's timed runs.", "check_against_measurements": {"summary": "The work of adhesion was compared with published wetting, mostly read at second hand (Harding 1970, Ogino 1973, Li 1992, Gladkikh 2015, and others). Nearly all is of liquid drops, whose works were divided by 0.78, the median ratio of the liquids' measured tensions to the calculated surface energies. On 46 pairs, changes were 0.73 J/m² off, against 0.84 for predicting none, but changes of substrate alone were no better than predicting none, and Fe, Co and Ni on silica came out about 1 J/m² too low. So the least change is supported only for a change of metal. A single contact angle, fitted to all pairs, does better, at 0.60. Pairs that reacted in the laboratory were left out, though some are allowed here, such as Ti on MgO. The angle was not scored, and the height and the barrier are unchecked. Three pairs that were found later, on Y₂O₃ and BaTiO₃, were missed by 0.4 to 0.6 J/m², and leave those figures nearly as they are. Only 16 of the listed crystals were compared, so the rest are unchecked, as are films of Sb, Bi and compounds.", "properties": {"work of adhesion": {"bar": "missed, with an error in a change of 0.73 J/m² where at most 0.45 was allowed, and 73% of signs right where 80% were needed", "least_change_taken_as_resolved": "0.8 J/m²"}}, "failed": {"a work of adhesion's change between two substrates": "an error in a change of 0.68 J/m², against a bar of 0.45 and 0.60 for predicting no change"}}, "warnings": ["There is no Hubbard U, and no spin unless the metal is a magnet, so electrons that pass to the oxide's cations are poorly described."], "work_of_adhesion_J_per_m2": 1.08, "work_to_part_J_per_m2": 1.08, "work_to_part_before_sides_relax_J_per_m2": 2.0, "work_to_part_by_PET_MAD_J_per_m2": 0.7, "given_back_as_sides_relax_J_per_m2": {"film": 0.07, "ceramic": 0.84}, "contact_angle_degrees": 115, "metal_surface_energy_J_per_m2": 1.85, "ceramic_surface_energy_mean_of_both_faces_J_per_m2": 1.14, "first_layer_above_highest_ceramic_atom_angstrom": 1.48, "first_layer_to_nearest_ceramic_atom": {"Cu–O": {"least_angstrom": 1.96, "mean_angstrom": 2.47, "film_atoms": 14, "film_atoms_near_the_least": 8, "near_means_within_angstrom": 0.35}, "Cu–Ti": {"least_angstrom": 2.76, "mean_angstrom": 3.42, "film_atoms": 14, "film_atoms_near_the_least": 2, "near_means_within_angstrom": 0.35}, "Cu–Zn": {"least_angstrom": 2.49, "mean_angstrom": 3.1, "film_atoms": 14, "film_atoms_near_the_least": 7, "near_means_within_angstrom": 0.35}}, "in_the_top_angstrom_of_a_cell_of_the_bare_face": "3 O and 1 Ti", "area_angstrom2": 75.3, "film_principal_strains": [0.0347, -0.0534], "angle_as_laid_between_film_shortest_in_plane_bond_and_face_shortest_repeat_degrees": 0.0, "k_mesh": [5, 2, 1], "electron_barrier_with_HSE06_edges_eV": 1.59, "ceramic_HSE06_gap_on_its_mesh_eV": 4.86, "barrier_range_over_the_middle_atoms_eV": 0.25, "barrier_definition": "The bulk's HSE06 conduction edge, lined up on the electrostatic potential at the slab's middle atoms, less the slab's r²SCAN+rVV10 Fermi level. The range is the span of those atoms' line-ups. That span is between single sites of a thin, relaxed slab, and isn't the mean's error. In 173 test designs the innermost atoms alone moved the mean by at most about 0.25 eV.", "bulk_HSE06_and_r2SCAN_edges_seconds_on_16_CPUs": 42, "crystals": ["ZnTiO₃ is indexed in R-3, with a = 5.060 Å, c = 13.821 Å, as DFT relaxed it. It started from the Materials Project's entry mp-14142, which PET-MAD relaxed first."], "structure_relaxed_by_PET_MAD": {"cell_angstrom": [[-2.845, 4.184, 0.0], [-12.305, -8.368, 0.0], [0.0, 0.0, 29.276]], "elements": ["O", "O", "O", "O", "O", "O", "Ti", "Ti", "Zn", "Zn", "Zn", "Zn", "Ti", "Ti", "O", "O", "O", "O", "O", "O", "O", "O", "O", "O", "O", "O", "Ti", "Ti", "Zn", "Zn", "Zn", "Zn", "Ti", "Ti", "O", "O", "O", "O", "O", "O", "O", "O", "O", "O", "O", "O", "Ti", "Ti", "Zn", "Zn", "Zn", "Zn", "Ti", "Ti", "O", "O", "O", "O", "O", "O", "O", "O", "O", "O", "O", "O", "Ti", "Ti", "Zn", "Zn", "Zn", "Zn", "Ti", "Ti", "O", "O", "O", "O", "O", "O", "Cu", "Cu", "Cu", "Cu", "Cu", "Cu", "Cu", "Cu", "Cu", "Cu", "Cu", "Cu", "Cu", "Cu", "Cu", "Cu", "Cu", "Cu", "Cu", "Cu", "Cu", "Cu", "Cu", "Cu", "Cu", "Cu", "Cu", "Cu", "Cu", "Cu", "Cu", "Cu", "Cu", "Cu", "Cu", "Cu", "Cu", "Cu", "Cu", "Cu", "Cu", "Cu", "Cu", "Cu", "Cu", "Cu", "Cu", "Cu", "Cu", "Cu", "Cu", "Cu", "Cu", "Cu", "Cu", "Cu"], "positions_angstrom": [[-6.802, -0.407, 5.5], [-12.955, -4.591, 5.5], [-3.359, 2.969, 6.198], [-9.512, -1.215, 6.198], [-4.356, -2.062, 6.19], [-10.509, -6.246, 6.19], [-8.301, 0.17, 6.454], [-14.453, -4.013, 6.454], [-5.315, 2.352, 6.655], [-11.468, -1.832, 6.655], [-2.583, 1.361, 7.048], [-8.736, -2.823, 7.048], [-5.7, -1.007, 6.8], [-11.852, -5.19, 6.8], [-6.77, -2.7, 7.012], [-12.923, -6.884, 7.012], [-4.623, 0.599, 7.207], [-10.775, -3.585, 7.207], [-7.396, -0.216, 7.992], [-13.548, -4.4, 7.992], [-2.479, -0.523, 8.17], [-8.632, -4.707, 8.17], [-5.168, -1.37, 8.869], [-11.32, -5.554, 8.869], [-3.055, 1.973, 8.982], [-9.208, -2.211, 8.982], [-4.18, 0.177, 9.166], [-10.333, -4.007, 9.166], [-7.226, -1.888, 9.307], [-13.379, -6.072, 9.307], [-7.356, 1.056, 9.562], [-13.509, -3.128, 9.562], [-4.332, 3.15, 9.673], [-10.484, -1.034, 9.673], [-5.409, 1.385, 9.889], [-11.561, -2.799, 9.889], [-0.46, 0.512, 9.955], [-6.612, -3.672, 9.955], [-3.132, -0.254, 10.688], [-9.285, -4.438, 10.688], [-7.243, -0.678, 10.971], [-13.4, -4.844, 10.914], [-3.759, 2.732, 11.616], [-9.918, -1.459, 11.647], [-4.99, -2.342, 11.722], [-11.141, -6.502, 11.686], [-6.037, -4.1, 11.96], [-12.205, -8.267, 11.908], [-3.028, -2.066, 11.93], [-9.183, -6.198, 11.938], [-3.081, 0.977, 12.26], [-9.228, -3.21, 12.274], [-6.28, -1.22, 12.477], [-12.424, -5.361, 12.403], [-1.148, 1.276, 12.631], [-7.302, -2.931, 12.637], [-5.227, 0.376, 12.743], [-11.414, -3.767, 12.72], [-7.903, -0.399, 13.534], [-14.05, -4.569, 13.431], [-2.955, -0.821, 13.534], [-9.223, -4.946, 13.567], [-5.639, -1.582, 14.448], [-11.907, -5.736, 14.401], [-3.5, 1.743, 14.374], [-9.812, -2.389, 14.5], [-4.62, -0.012, 14.584], [-10.888, -4.129, 14.592], [-1.621, 2.098, 14.908], [-7.938, -1.909, 15.183], [-5.123, -3.358, 15.162], [-11.251, -7.52, 14.996], [-1.958, -1.237, 14.984], [-8.26, -5.354, 15.059], [-5.772, 1.166, 15.444], [-12.168, -3.038, 15.388], [-0.884, 0.257, 15.381], [-7.314, -3.816, 15.384], [-3.453, -0.468, 16.033], [-9.878, -4.721, 16.104], [-12.88, -3.467, 17.45], [-14.339, -1.378, 17.579], [-15.468, -3.473, 17.385], [-16.55, -5.542, 17.79], [-16.872, -1.352, 17.528], [-18.042, -3.422, 17.584], [-19.267, -5.512, 17.673], [-20.322, -7.647, 17.65], [-20.682, -3.368, 17.519], [-21.802, -5.514, 17.534], [-22.804, -7.658, 17.472], [-11.726, -1.363, 17.745], [-24.251, -5.56, 17.544], [-13.156, 0.76, 17.645], [-11.574, -2.825, 19.665], [-13.024, -0.727, 19.714], [-14.137, -2.838, 19.551], [-15.255, -4.915, 19.692], [-15.564, -0.725, 19.619], [-16.685, -2.843, 19.584], [-17.883, -4.894, 19.704], [-19.02, -6.982, 19.662], [-19.295, -2.838, 19.673], [-20.486, -4.889, 19.642], [-21.596, -6.994, 19.638], [-22.687, -9.109, 19.641], [-23.01, -4.91, 19.687], [-24.109, -7.036, 19.616], [-10.27, -2.192, 21.72], [-11.692, -0.101, 21.72], [-12.84, -2.192, 21.72], [-13.988, -4.284, 21.72], [-14.263, -0.101, 21.72], [-15.411, -2.192, 21.72], [-16.559, -4.284, 21.72], [-17.707, -6.376, 21.72], [-17.982, -2.192, 21.72], [-19.13, -4.284, 21.72], [-20.278, -6.376, 21.72], [-21.426, -8.468, 21.72], [-21.701, -4.284, 21.72], [-22.849, -6.376, 21.72], [-12.749, -3.587, 23.776], [-14.171, -1.495, 23.776], [-15.32, -3.587, 23.776], [-16.468, -5.679, 23.776], [-16.742, -1.495, 23.776], [-17.89, -3.587, 23.776], [-19.038, -5.679, 23.776], [-20.186, -7.771, 23.776], [-20.461, -3.587, 23.776], [-21.609, -5.679, 23.776], [-22.757, -7.771, 23.776], [-11.601, -1.495, 23.776], [-24.18, -5.679, 23.776], [-13.023, 0.597, 23.776]]}, "structure_relaxed_by_DFT": {"cell_angstrom": [[-2.845, 4.184, 0.0], [-12.305, -8.368, 0.0], [0.0, 0.0, 29.276]], "elements": ["O", "O", "O", "O", "O", "O", "Ti", "Ti", "Zn", "Zn", "Zn", "Zn", "Ti", "Ti", "O", "O", "O", "O", "O", "O", "O", "O", "O", "O", "O", "O", "Ti", "Ti", "Zn", "Zn", "Zn", "Zn", "Ti", "Ti", "O", "O", "O", "O", "O", "O", "O", "O", "O", "O", "O", "O", "Ti", "Ti", "Zn", "Zn", "Zn", "Zn", "Ti", "Ti", "O", "O", "O", "O", "O", "O", "O", "O", "O", "O", "O", "O", "Ti", "Ti", "Zn", "Zn", "Zn", "Zn", "Ti", "Ti", "O", "O", "O", "O", "O", "O", "Cu", "Cu", "Cu", "Cu", "Cu", "Cu", "Cu", "Cu", "Cu", "Cu", "Cu", "Cu", "Cu", "Cu", "Cu", "Cu", "Cu", "Cu", "Cu", "Cu", "Cu", "Cu", "Cu", "Cu", "Cu", "Cu", "Cu", "Cu", "Cu", "Cu", "Cu", "Cu", "Cu", "Cu", "Cu", "Cu", "Cu", "Cu", "Cu", "Cu", "Cu", "Cu", "Cu", "Cu", "Cu", "Cu", "Cu", "Cu", "Cu", "Cu", "Cu", "Cu", "Cu", "Cu", "Cu", "Cu"], "positions_angstrom": [[-6.802, -0.407, 5.5], [-12.955, -4.591, 5.5], [-3.359, 2.969, 6.198], [-9.512, -1.215, 6.198], [-4.356, -2.062, 6.19], [-10.509, -6.246, 6.19], [-8.301, 0.17, 6.454], [-14.453, -4.013, 6.454], [-5.315, 2.352, 6.655], [-11.468, -1.832, 6.655], [-2.583, 1.361, 7.048], [-8.736, -2.823, 7.048], [-5.7, -1.007, 6.8], [-11.852, -5.19, 6.8], [-6.77, -2.7, 7.012], [-12.923, -6.884, 7.012], [-4.623, 0.599, 7.207], [-10.775, -3.585, 7.207], [-7.396, -0.216, 7.992], [-13.548, -4.4, 7.992], [-2.479, -0.523, 8.17], [-8.632, -4.707, 8.17], [-5.168, -1.37, 8.869], [-11.32, -5.554, 8.869], [-3.055, 1.973, 8.982], [-9.208, -2.211, 8.982], [-4.18, 0.177, 9.166], [-10.333, -4.007, 9.166], [-7.226, -1.888, 9.307], [-13.379, -6.072, 9.307], [-7.356, 1.056, 9.562], [-13.509, -3.128, 9.562], [-4.332, 3.15, 9.673], [-10.484, -1.034, 9.673], [-5.409, 1.385, 9.889], [-11.561, -2.799, 9.889], [-0.46, 0.512, 9.955], [-6.612, -3.672, 9.955], [-3.132, -0.254, 10.688], [-9.285, -4.438, 10.688], [-7.243, -0.676, 10.947], [-13.394, -4.849, 10.899], [-3.761, 2.721, 11.589], [-9.922, -1.463, 11.622], [-4.992, -2.35, 11.69], [-11.141, -6.514, 11.658], [-6.038, -4.107, 11.951], [-12.192, -8.28, 11.907], [-3.031, -2.078, 11.926], [-9.194, -6.218, 11.944], [-3.069, 0.982, 12.282], [-9.239, -3.209, 12.299], [-6.277, -1.227, 12.464], [-12.439, -5.395, 12.412], [-1.136, 1.261, 12.599], [-7.3, -2.934, 12.618], [-5.235, 0.364, 12.719], [-11.417, -3.788, 12.699], [-7.904, -0.407, 13.496], [-14.046, -4.577, 13.406], [-2.966, -0.83, 13.496], [-9.224, -4.955, 13.532], [-5.647, -1.59, 14.42], [-11.899, -5.756, 14.386], [-3.482, 1.721, 14.313], [-9.798, -2.405, 14.434], [-4.612, -0.027, 14.568], [-10.898, -4.156, 14.57], [-1.641, 2.093, 15.09], [-7.942, -1.937, 15.17], [-5.131, -3.382, 15.134], [-11.26, -7.562, 15.004], [-1.941, -1.26, 14.932], [-8.249, -5.374, 15.013], [-5.752, 1.164, 15.422], [-12.156, -3.047, 15.362], [-0.882, 0.219, 15.36], [-7.308, -3.843, 15.362], [-3.434, -0.461, 15.988], [-9.873, -4.731, 16.068], [-12.864, -3.444, 17.444], [-14.308, -1.348, 17.551], [-15.449, -3.441, 17.406], [-16.54, -5.519, 17.739], [-16.856, -1.329, 17.5], [-18.023, -3.395, 17.532], [-19.248, -5.496, 17.62], [-20.313, -7.621, 17.625], [-20.658, -3.348, 17.486], [-21.785, -5.492, 17.493], [-22.796, -7.642, 17.442], [-11.712, -1.341, 17.697], [-24.23, -5.541, 17.511], [-13.139, 0.79, 17.603], [-11.572, -2.824, 19.614], [-13.017, -0.719, 19.655], [-14.127, -2.829, 19.525], [-15.258, -4.904, 19.648], [-15.559, -0.725, 19.592], [-16.69, -2.838, 19.559], [-17.877, -4.888, 19.644], [-19.009, -6.978, 19.612], [-19.291, -2.833, 19.617], [-20.478, -4.886, 19.59], [-21.595, -6.988, 19.592], [-22.684, -9.1, 19.594], [-23.003, -4.903, 19.652], [-24.104, -7.028, 19.578], [-10.27, -2.191, 21.664], [-11.692, -0.099, 21.664], [-12.841, -2.191, 21.664], [-13.989, -4.283, 21.664], [-14.263, -0.099, 21.664], [-15.411, -2.191, 21.664], [-16.56, -4.283, 21.664], [-17.708, -6.375, 21.664], [-17.982, -2.191, 21.664], [-19.13, -4.283, 21.664], [-20.278, -6.375, 21.664], [-21.426, -8.467, 21.664], [-21.701, -4.283, 21.664], [-22.849, -6.375, 21.664], [-12.749, -3.586, 23.72], [-14.172, -1.494, 23.72], [-15.32, -3.586, 23.72], [-16.468, -5.678, 23.72], [-16.742, -1.494, 23.72], [-17.891, -3.586, 23.72], [-19.039, -5.678, 23.72], [-20.187, -7.77, 23.72], [-20.461, -3.586, 23.72], [-21.61, -5.678, 23.72], [-22.758, -7.77, 23.72], [-11.601, -1.494, 23.72], [-24.18, -5.678, 23.72], [-13.024, 0.598, 23.72]]}, "run_times": ["search of a film's placings with PET-MAD (136 atoms): 89 s on 16 vCPUs (Intel Xeon).", "r²SCAN+rVV10 relaxation of a slab, 5 runs (56 to 136 atoms): 87 to 575 s each on 16 vCPUs (AMD EPYC).", "r²SCAN+rVV10 levels of a slab (136 atoms): 169 s on 16 vCPUs (Intel Xeon)."]}